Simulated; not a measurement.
{"material": "amorphous SiO₂/largely crystalline HfO₂ with an oxide layer of 50% In and 50% La, at 10.9×10¹⁴ cations/cm²", "family": "thinner and thicker dipole layers between amorphous silica and largely crystalline hafnia", "design": {"dopant": "In", "codopant": "La", "share": 50, "cations": 12}, "added_cations_1e14_per_cm2": {"In": 5.44, "La": 5.44}, "method": "Learned potentials made this structure. NEP89 quenched the two films, and PET-MAD relaxed them, and then, with every mass set to 25 u, melted the middle of the stack at 5000 K, held it at 3200 K for 4.5 ps, cooled it to 1400 K in 9 ps and then to 100 K, and relaxed it. r²SCAN at 500 eV (PAW, Γ point, dipole correction) then relaxed it for up to 12 steps, towards 0.12 eV/Å. Atoms tagged 0 stayed where the potentials put them, and those tagged 2 moved as one body. The undoped stacks' and crystalline oxides' values were calculated beforehand in the DFT code, with the same PAW files. A threshold shift is the vacuum step of a blank, which is the same stack with a layer of HfO₂, less this stack's. The blank's layer has as many cations as this one. What HSE06 adds to the blank is taken from a blank with eight. No cell was tested for whether bonds still join the silica to the hafnia.", "check_against_measurements": "At this dose the method failed its check. With La, Al and Y, mean shifts from the blank were 0.37 V off, where predicting no shift gives 0.29, though the three came out in the measured order. From the stack with no layer, which wasn't the check's zero, they were 0.20 V off. The measured values were interpolated or scaled from other doses, and the other elements and quantities are unchecked at this one. No measured shift was compared for In. Measured with La alone, in other stacks: −55 mV for each 10¹⁴/cm² (Suarez-Segovia et al., IEEE Electron Device Letters), and −0.35 V from a cap of unknown dose (Sato et al., VLSI Symposium 2008).", "limits": "There is no silicon channel, gate metal or fixed charge, and the layer was put at the interface by hand. The potentials have no explicit long-range electrostatics. PET-MAD's energies favour large dipoles more than r²SCAN's do, so it probably exaggerates differences between layers. The slab's free faces can set its gap. The melt's height is fixed by an assumed volume for each oxide, which the added thickness mostly repeats.", "note": "This is one small glass. Its step scatters from glass to glass by 0.6 to 1.2 V, depending on the layer, so only the mean of many is a prediction. A state's shares are as the DFT code divides it among the atoms, and another division would give other shares.", "zero_of_the_shifts": "The blank only adds HfO₂ to HfO₂, which should shift nothing, yet its vacuum step lies 0.41 ± 0.05 V from that of the stack with no layer, for an unknown cause. So the zero of these shifts is unsure by about that much, and those from the blank were mostly more negative than the measured ones.", "threshold_shift_of_all_cells_V": {"mean": -0.712, "standard_error": 0.066, "cells": 126, "mean_from_the_stack_with_no_layer": -0.309}, "r2SCAN": {"vacuum_step_hafnia_less_silica_eV": -0.621, "slab_gap_eV": 2.753, "highest_filled_state_shares": {"Si": 0.0, "O": 0.95, "Hf": 0.04, "In": 0.0, "La": 0.0}, "lowest_empty_state_shares": {"Si": 0.04, "O": 0.55, "Hf": 0.01, "In": 0.36, "La": 0.05}, "threshold_shift_V": -1.455, "largest_force_left_eV_per_angstrom": 0.105, "dopants": {"In": {"effective_coordination_number": 4.37, "oxygen_bond_angstrom": 2.104, "share_of_its_oxygens_on_Si": 0.59, "share_of_its_oxygens_on_Hf": 0.23}, "La": {"effective_coordination_number": 4.96, "oxygen_bond_angstrom": 2.408, "share_of_its_oxygens_on_Si": 0.34, "share_of_its_oxygens_on_Hf": 0.59}}, "Si_O_Si_bridges": 40, "oxygens_on_one_Si": 16, "O_O_bonds": 0}, "structure_from_the_learned_potentials": {"cell_angstrom": [10.5, 10.5, 31.0], "elements": "Si Si Si O O Si O Si O O O O O Si O Si O Si O O O Si O O Si O O O O O Si Si Si O Si Si O Si O O O O Si O Si O O O O O Si Si O O O Si Si O O O Si O O Si O O O O O O O O Hf O O O Hf O O O O O O O O O O O Hf Hf O O O O Hf O Hf Hf Hf Hf Hf O O O O Hf O Hf O Hf Hf O O O O Hf O O Hf O Hf Hf Hf O O Hf Hf O Hf Hf O O O O Hf O O O O O O O O O O O In La In La O In La In O O La O O O La In O O La O O In O O O O O O", "tags": "100000100111101010100010000011111100110000011010001111111110111101101000122212212212222111111221112121211212122211211122211221112212212111221221111111111111111111111111111111", "positions_angstrom": [[4.732, 8.895, 16.369], [4.351, 6.326, 8.958], [2.448, 8.462, 8.109], [2.838, 4.144, 6.269], [7.627, 9.33, 5.411], [5.653, 1.527, 7.858], [5.058, 0.853, 9.188], [7.677, 0.293, 6.106], [6.146, 0.677, 6.539], [0.03, 10.236, 11.746], [4.0, 9.832, 11.03], [4.06, 6.132, 10.518], [3.516, 8.205, 15.494], [7.079, 5.138, 6.212], [7.884, 2.92, 19.671], [1.261, 4.443, 6.519], [1.445, 3.651, 10.56], [0.442, 7.311, 6.46], [2.44, 9.818, 13.145], [1.574, 8.473, 6.726], [0.241, 3.421, 5.718], [9.214, 2.897, 6.034], [8.742, 5.72, 12.302], [8.537, 1.519, 5.375], [8.112, 7.9, 6.041], [5.745, 7.101, 8.8], [7.882, 7.853, 7.662], [10.353, 6.924, 7.911], [9.418, 4.2, 10.059], [6.987, 0.537, 15.108], [0.148, 7.528, 9.409], [9.247, 10.031, 10.734], [8.289, 5.017, 10.906], [0.491, 6.151, 10.222], [7.291, 6.694, 8.651], [4.309, 4.074, 6.948], [5.027, 2.438, 14.531], [5.462, 0.844, 14.745], [3.362, 9.729, 8.457], [4.557, 2.524, 7.26], [8.149, 4.062, 5.65], [8.451, 0.153, 7.524], [8.473, 1.536, 8.392], [9.57, 8.608, 9.946], [3.686, 0.188, 9.695], [7.405, 5.312, 7.803], [1.495, 8.403, 9.402], [3.285, 7.091, 8.023], [7.002, 2.208, 8.462], [9.685, 7.836, 5.607], [4.009, 9.549, 12.615], [5.273, 4.062, 14.4], [7.92, 6.478, 10.119], [6.27, 8.479, 16.063], [9.522, 4.543, 15.108], [1.051, 0.299, 12.858], [2.327, 2.377, 11.04], [9.057, 0.892, 9.814], [1.601, 1.735, 12.358], [4.376, 4.826, 8.382], [7.984, 4.561, 15.655], [6.866, 4.315, 14.478], [6.94, 4.188, 11.01], [0.47, 4.59, 9.68], [0.984, 4.418, 8.139], [2.429, 1.195, 9.907], [4.996, 0.106, 13.348], [9.368, 2.627, 7.632], [7.93, 9.651, 11.59], [7.318, 6.586, 5.477], [1.026, 5.926, 5.881], [5.529, 4.662, 6.022], [1.354, 9.962, 21.539], [3.815, 6.464, 23.802], [6.302, 1.218, 25.562], [3.815, 9.964, 23.804], [6.514, 2.898, 21.533], [6.344, 6.464, 23.605], [1.097, 6.46, 23.626], [2.495, 4.716, 21.686], [6.301, 4.715, 25.559], [3.502, 1.21, 25.622], [5.252, 1.223, 22.013], [8.742, 8.212, 25.625], [1.056, 4.711, 25.582], [6.302, 8.22, 25.555], [9.071, 2.957, 23.81], [4.734, 2.243, 17.361], [6.424, 10.015, 21.482], [3.891, 8.233, 20.131], [5.136, 8.238, 21.945], [7.69, 4.674, 21.598], [5.171, 4.742, 21.934], [6.344, 9.971, 23.601], [2.354, 6.461, 25.205], [1.803, 0.765, 17.205], [1.382, 6.464, 21.51], [9.223, 4.722, 20.2], [10.189, 1.209, 24.105], [9.106, 1.183, 20.249], [7.595, 9.962, 25.19], [5.231, 3.003, 19.997], [1.098, 9.962, 23.624], [2.238, 9.52, 19.448], [2.502, 8.227, 21.663], [2.353, 2.96, 25.205], [7.676, 5.981, 16.317], [10.186, 4.709, 24.108], [5.03, 9.915, 20.007], [7.594, 6.462, 25.192], [2.353, 9.961, 25.206], [9.071, 9.96, 23.808], [10.445, 8.206, 21.963], [2.382, 1.181, 21.246], [6.346, 2.96, 23.602], [1.37, 2.962, 21.388], [10.462, 4.698, 21.886], [7.726, 1.264, 21.698], [7.594, 2.958, 25.191], [3.502, 8.211, 25.621], [4.933, 4.714, 24.086], [3.986, 4.761, 20.22], [6.595, 6.476, 21.55], [1.099, 2.955, 23.623], [3.817, 2.962, 23.806], [9.087, 8.252, 20.304], [0.56, 9.935, 18.178], [0.72, 8.766, 16.516], [4.932, 8.215, 24.084], [4.934, 1.214, 24.085], [4.471, 8.427, 17.906], [1.058, 8.213, 25.582], [8.74, 4.708, 25.623], [8.791, 7.885, 14.104], [10.187, 8.212, 24.107], [4.366, 4.924, 15.472], [10.43, 1.236, 21.952], [4.467, 10.499, 15.871], [1.058, 1.213, 25.582], [8.744, 1.208, 25.624], [5.056, 4.894, 18.21], [9.072, 6.461, 23.813], [3.501, 4.713, 25.62], [5.21, 6.606, 20.057], [10.48, 6.52, 20.055], [9.706, 4.865, 18.216], [4.93, 4.385, 11.111], [8.522, 9.416, 15.776], [3.535, 3.896, 17.114], [6.448, 6.842, 17.943], [3.836, 2.753, 11.369], [10.063, 6.155, 13.867], [0.764, 6.476, 17.773], [6.409, 3.165, 18.161], [7.656, 8.204, 21.759], [2.644, 3.338, 19.54], [3.655, 1.141, 19.181], [0.48, 0.292, 14.37], [1.645, 4.474, 16.92], [10.422, 2.897, 19.947], [7.212, 7.797, 12.45], [3.491, 6.541, 14.07], [7.866, 9.964, 19.955], [9.483, 8.385, 18.238], [10.379, 2.944, 17.199], [4.568, 8.046, 12.916], [7.884, 3.3, 16.7], [2.097, 9.944, 15.481], [10.383, 9.988, 20.156], [9.616, 0.85, 18.078], [2.656, 6.442, 19.705], [4.729, 4.935, 13.113], [7.916, 6.497, 19.848], [1.49, 6.486, 14.215]]}, "structure_after_r2SCAN": {"cell_angstrom": [10.5, 10.5, 31.0], "elements": "Si Si Si O O Si O Si O O O O O Si O Si O Si O O O Si O O Si O O O O O Si Si Si O Si Si O Si O O O O Si O Si O O O O O Si Si O O O Si Si O O O Si O O Si O O O O O O O O Hf O O O Hf O O O O O O O O O O O Hf Hf O O O O Hf O Hf Hf Hf Hf Hf O O O O Hf O Hf O Hf Hf O O O O Hf O O Hf O Hf Hf Hf O O Hf Hf O Hf Hf O O O O Hf O O O O O O O O O O O In La In La O In La In O O La O O O La In O O La O O In O O O O O O", "tags": "100000100111101010100010000011111100110000011010001111111110111101101000122212212212222111111221112121211212122211211122211221112212212111221221111111111111111111111111111111", "positions_angstrom": [[4.489, 9.272, 16.432], [4.351, 6.326, 8.958], [2.448, 8.462, 8.109], [2.838, 4.144, 6.269], [7.627, 9.33, 5.411], [5.653, 1.527, 7.858], [5.06, 0.846, 9.179], [7.677, 0.293, 6.106], [6.146, 0.677, 6.539], [-0.068, 10.24, 11.75], [3.972, 9.902, 11.045], [4.056, 6.174, 10.516], [3.311, 8.532, 15.545], [7.079, 5.138, 6.212], [7.576, 3.5, 19.791], [1.261, 4.443, 6.519], [1.453, 3.694, 10.54], [0.442, 7.311, 6.46], [2.328, 9.9, 13.113], [1.574, 8.473, 6.726], [0.241, 3.421, 5.718], [9.214, 2.897, 6.034], [8.692, 5.76, 12.32], [8.537, 1.519, 5.375], [8.112, 7.9, 6.041], [5.745, 7.101, 8.8], [7.882, 7.853, 7.662], [10.353, 6.924, 7.911], [9.402, 4.219, 10.08], [6.799, 0.816, 15.088], [0.14, 7.542, 9.406], [9.188, 10.026, 10.708], [8.271, 5.048, 10.924], [0.476, 6.168, 10.216], [7.291, 6.694, 8.651], [4.309, 4.074, 6.948], [4.837, 2.697, 14.538], [5.269, 1.114, 14.74], [3.362, 9.729, 8.457], [4.557, 2.524, 7.26], [8.149, 4.062, 5.65], [8.451, 0.153, 7.524], [8.473, 1.536, 8.392], [9.56, 8.626, 9.913], [3.672, 0.214, 9.684], [7.405, 5.312, 7.803], [1.493, 8.406, 9.398], [3.285, 7.091, 8.023], [7.002, 2.208, 8.462], [9.685, 7.836, 5.607], [3.906, 9.705, 12.646], [5.062, 4.317, 14.431], [7.946, 6.496, 10.101], [6.031, 8.858, 16.172], [9.261, 4.924, 15.25], [0.96, 0.347, 12.823], [2.306, 2.407, 11.02], [9.041, 0.906, 9.81], [1.511, 1.771, 12.289], [4.376, 4.826, 8.382], [7.703, 4.958, 15.749], [6.65, 4.607, 14.544], [6.887, 4.272, 11.012], [0.452, 4.611, 9.679], [0.984, 4.418, 8.139], [2.433, 1.246, 9.865], [4.807, 0.337, 13.37], [9.368, 2.627, 7.632], [7.831, 9.637, 11.489], [7.318, 6.586, 5.477], [1.026, 5.926, 5.881], [5.529, 4.662, 6.022], [1.053, 10.518, 21.651], [3.502, 7.047, 23.907], [5.989, 1.8, 25.666], [3.502, 10.546, 23.908], [6.206, 3.469, 21.643], [6.031, 7.047, 23.709], [0.784, 7.043, 23.73], [2.194, 5.278, 21.781], [5.988, 5.298, 25.663], [3.19, 1.793, 25.726], [4.937, 1.796, 22.102], [8.429, 8.794, 25.729], [0.744, 5.293, 25.686], [5.989, 8.803, 25.659], [8.758, 3.54, 23.914], [4.431, 2.727, 17.446], [6.12, 10.596, 21.586], [3.602, 8.784, 20.23], [4.831, 8.804, 22.034], [7.382, 5.251, 21.715], [4.856, 5.315, 22.033], [6.031, 10.554, 23.705], [2.041, 7.044, 25.309], [1.531, 1.197, 17.223], [1.084, 7.033, 21.635], [8.916, 5.298, 20.329], [9.876, 1.791, 24.209], [8.818, 1.756, 20.368], [7.282, 10.545, 25.294], [4.92, 3.569, 20.097], [0.785, 10.545, 23.728], [1.941, 10.06, 19.536], [2.207, 8.792, 21.765], [2.04, 3.542, 25.309], [7.318, 6.385, 16.348], [9.873, 5.291, 24.212], [4.737, 10.465, 20.09], [7.282, 7.044, 25.296], [2.04, 10.544, 25.31], [8.758, 10.542, 23.912], [10.141, 8.796, 22.071], [2.064, 1.749, 21.341], [6.033, 3.543, 23.706], [1.062, 3.529, 21.506], [10.16, 5.277, 22.001], [7.422, 1.848, 21.808], [7.281, 3.541, 25.295], [3.189, 8.794, 25.726], [4.62, 5.296, 24.19], [3.682, 5.31, 20.316], [6.279, 7.051, 21.659], [0.786, 3.538, 23.727], [3.504, 3.545, 23.91], [8.78, 8.833, 20.422], [0.255, 10.466, 18.268], [0.469, 9.185, 16.642], [4.619, 8.798, 24.188], [4.621, 1.796, 24.189], [4.189, 8.894, 17.983], [0.745, 8.795, 25.686], [8.428, 5.291, 25.727], [8.566, 8.04, 14.081], [9.874, 8.794, 24.211], [4.123, 5.199, 15.462], [10.124, 1.809, 22.055], [4.249, 10.859, 15.894], [0.745, 1.796, 25.686], [8.431, 1.79, 25.728], [4.748, 5.406, 18.272], [8.759, 7.043, 23.917], [3.188, 5.295, 25.724], [4.904, 7.143, 20.148], [10.173, 7.101, 20.191], [9.406, 5.45, 18.341], [4.873, 4.427, 11.187], [8.29, 9.649, 15.714], [3.235, 4.382, 17.198], [6.193, 7.288, 18.05], [3.806, 2.772, 11.403], [9.92, 6.373, 13.896], [0.548, 7.023, 17.959], [6.101, 3.645, 18.26], [7.352, 8.78, 21.865], [2.324, 3.903, 19.609], [3.345, 1.676, 19.292], [0.352, 0.431, 14.316], [1.378, 5.062, 16.984], [10.114, 3.488, 20.07], [7.056, 7.797, 12.37], [3.326, 6.81, 14.12], [7.574, 10.546, 20.078], [9.176, 8.949, 18.329], [10.098, 3.518, 17.358], [4.504, 8.223, 12.996], [7.611, 3.747, 16.846], [1.891, 10.282, 15.59], [10.094, 10.55, 20.253], [9.392, 1.445, 18.234], [2.35, 7.001, 19.81], [4.566, 5.138, 13.107], [7.613, 7.071, 19.969], [1.341, 6.806, 13.964]]}, "run_times": ["melt and quench of 2 cells with the learned potential PET-MAD, 64 runs (174 atoms): 2,218 to 4,965 s each on 4 vCPUs (AMD EPYC, Intel Xeon).", "r²SCAN relaxation, 128 runs (174 atoms): 149 to 1,180 s each on 16 vCPUs (AMD EPYC, Intel Xeon).", "HSE06 single point, 4 runs (174 atoms): 470 to 795 s each on 16 vCPUs (AMD EPYC, Intel Xeon)."]}